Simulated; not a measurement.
{"formula": "Mg2TiPd3", "space_group": "P4/mmm", "property": "magnetic ground state among collinear orders", "method": {"name": "r²SCAN", "program": "dft", "known_error": "On metals with no moment on V to Ni or in an f shell in our tests, it told rightly whether a magnet has a net moment or is an antiferromagnet in 4 of 7, gave moments to 7 of 18 that have no magnetic order, and made weak magnets' moments several times too large. Its competing phases and elements may have used any of our builds. Put on one zero, their energies agreed within 0.13 meV per atom in nine of ten, but about one magnetic run in fifty ended in another state."}, "structure": {"cell": {"a": 3.116, "c": 9.832}, "sites": [["Mg", "2g", 0, 0, 0.3342], ["Ti", "1a", 0, 0, 0], ["Pd", "1d", 0.5, 0.5, 0.5], ["Pd", "2h", 0.5, 0.5, 0.1549]], "relaxed_in": "r²SCAN", "starting_structure": "a calculated one from the Alexandria database"}, "values": {"magnetic_order": "none", "kind_of_order_is_decided_in_this_method": true, "net_moment_μB_per_formula_unit": 0.0}, "ground_state": {"method": "r²SCAN", "program": "dft", "energy_above_hull_meV_per_atom": 9}, "notes_on_the_results": {"notes": ["No lower state came from starting with parallel or opposed spins. The first, coarse run had moments, which died in the relaxation."]}}